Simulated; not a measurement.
{"formula": "KPbPuCl6", "space_group": "P4_2nm", "property": "electric field gradients and quadrupole couplings", "method": {"name": "r²SCAN+U (U = 1 eV on Pu)", "program": "dft", "known_error": "In our tests on 74 crystals, none a known magnet or with a U, 83 quadrupole couplings lay typically 10% from the measured ones, but small ones can be far off, and in four salts with nearly degenerate d orbitals Fe's Mössbauer splittings were mostly 1.6 to 3 times too large."}, "notes": ["The gradients are for atoms at rest. Vzz is the tensor's principal value of largest size. A coupling is the size of eQVzz/h, for the isotope's tabulated quadrupole moment Q (Stone, IAEA, INDC(NDS)-0833, 2021). A site's number counts its element's sites in the structure's order.", "Spin–orbit coupling is left out, which can move the gradients at and beside Pb and Pu. In our tests it moved some heavy elements' by next to nothing, and Bi's in Bi₂Se₃ by over half.", "We haven't compared a gradient at Pb with measurement, so the known error doesn't cover it.", "The gradients are those of the magnetic state, whose order, uneven filling of the orbitals or slight distortion can give a site a gradient or an asymmetry that the structure's symmetry forbids. Where it makes a site's atoms differ, the largest is given. An NQR line leaves out the hyperfine field of that order, which would split it.", "The remaining notes are on the crystal's structure and ground state.", "With spin–orbit coupling a gap in r²SCAN+U is usually too narrow, so it needn't be nearer the real one than the gap without.", "r²SCAN+U can choose the wrong magnetic order, or give one to a crystal that really has none."], "caution": "Some of these results are doubtful; see the notes after them.", "values": {"sites": {"K": {"Vzz_1e21_V_per_m2": 0.56, "asymmetry": 0.24, "isotope": "39K", "quadrupole_coupling_size_MHz": 0.819, "highest_NQR_line_MHz": 0.413}, "Pb": {"Vzz_1e21_V_per_m2": -4.49, "asymmetry": 0.54}, "Pu": {"Vzz_1e21_V_per_m2": null}, "Cl1": {"Vzz_1e21_V_per_m2": -4.65, "asymmetry": 0.87, "Vzz_axis": "at right angles to c", "isotope": "35Cl", "quadrupole_coupling_size_MHz": 9.19, "highest_NQR_line_MHz": 5.14}, "Cl2": {"Vzz_1e21_V_per_m2": 6.88, "asymmetry": 0.51, "Vzz_axis": "at 28° to its shortest bond (to Pu)", "isotope": "35Cl", "quadrupole_coupling_size_MHz": 13.6, "highest_NQR_line_MHz": 7.08}, "Cl3": {"Vzz_1e21_V_per_m2": 7.01, "asymmetry": 0.55, "Vzz_axis": "at 23° to its shortest bond (to Pu)", "isotope": "35Cl", "quadrupole_coupling_size_MHz": 13.8, "highest_NQR_line_MHz": 7.26}}}, "structure": {"cell": {"a": 6.753, "c": 13.352}, "sites": [["K", "2a", 0, 0, 0], ["Pb", "2a", 0, 0, 0.3321], ["Pu", "2a", 0, 0, 0.6658], ["Cl", "4c", 0.1813, 0.1813, 0.5055], ["Cl", "4c", 0.1971, 0.1971, 0.8156], ["Cl", "4c", 0.2139, 0.2139, 0.1747]], "relaxed_in": "r²SCAN+U (U = 1 eV on Pu)", "starting_structure": "a calculated one from the Alexandria database"}, "ground_state": {"method": "r²SCAN+U", "program": "dft", "energy_above_hull_meV_per_atom": 48, "magnetic_order": "ferromagnetic", "kind_of_order_is_decided_in_this_method": false}, "notes_on_the_results": {"notes": ["In 10²¹ V/m², Vzz comes out as +18.3 (asymmetry 0.25) at Pu. That isn't given as a value, since the f shell may be partly filled, and this calculation can't be relied on for which of its orbitals are filled.", "By Löwdin's projections, Cl1's p orbital along the axis of Vzz holds 1.89 electrons, and the two across it 1.80 each on average; Cl2's p orbital along the axis of Vzz holds 1.74 electrons, and the two across it 1.88 each on average; Cl3's p orbital along the axis of Vzz holds 1.74 electrons, and the two across it 1.88 each on average. These counts move charge from anions to cations, so they compare only between sites with like neighbours, and to about 0.03 electron. In our tests an imbalance of under 0.2 electron followed the gradient poorly.", "Where the asymmetry is near 1, Vzz's sign and axis say little.", "The remaining notes are on the crystal's structure and ground state.", "The ground state's moments on plutonium are the spins alone, without the orbital moments that spin–orbit coupling brings. The real moments on plutonium, and their order, may be quite different, or they may vanish.", "The magnetic order is undecided, since the lowest states are too close to rank with confidence.", "The electrons with a U may settle in several states, and this is the lowest that a search found in this cell."]}, "run_times": {"this_property": ["r²SCAN+U single point with electric field gradients (18 atoms, 64 k-points, spin-polarised): 40 s on 16 vCPUs (Intel Xeon).", "r²SCAN+U single point (18 atoms, 64 k-points, spin-polarised): 48 s on 16 vCPUs (Intel Xeon).", "Together these used 23 vCPU-minutes."]}}